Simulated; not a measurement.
{"formula": "K4(O2)Br3", "space_group": "C2/c", "property": "electric field gradients and quadrupole couplings", "method": {"name": "r²SCAN+rVV10", "program": "dft", "known_error": "In our tests on 74 crystals, none a known magnet or with a U, 83 quadrupole couplings lay typically 10% from the measured ones, but small ones can be far off, and in four salts with nearly degenerate d orbitals Fe's Mössbauer splittings were mostly 1.6 to 3 times too large."}, "notes": ["The gradients are for atoms at rest. Vzz is the tensor's principal value of largest size. A coupling is the size of eQVzz/h, for the isotope's tabulated quadrupole moment Q (Stone, IAEA, INDC(NDS)-0833, 2021). A site's number counts its element's sites in the structure's order.", "The gradients are those of the magnetic state, whose order, uneven filling of the orbitals or slight distortion can give a site a gradient or an asymmetry that the structure's symmetry forbids. Where it makes a site's atoms differ, the largest is given. An NQR line leaves out the hyperfine field of that order, which would split it.", "The remaining notes are on the crystal's structure and ground state.", "Where the moments lie on non-metals, the gap in r²SCAN+rVV10 can be far narrower than a hybrid functional's.", "r²SCAN+rVV10 can choose the wrong magnetic order, or give one to a crystal that really has none."], "caution": "Some of these results are doubtful; see the notes after them.", "values": {"sites": {"K1": {"Vzz_1e21_V_per_m2": 1.68, "asymmetry": 0.52, "isotope": "39K", "quadrupole_coupling_size_MHz": 2.44, "highest_NQR_line_MHz": 1.28}, "K2": {"Vzz_1e21_V_per_m2": 1.0, "asymmetry": 0.68, "isotope": "39K", "quadrupole_coupling_size_MHz": 1.46, "highest_NQR_line_MHz": 0.784}, "O": {"Vzz_1e21_V_per_m2": -24.8, "asymmetry": 0.86, "isotope": "17O", "quadrupole_coupling_size_MHz": 15.3, "highest_NQR_line_MHz": 4.15}, "Br1": {"Vzz_1e21_V_per_m2": -5.59, "asymmetry": 0.66, "Vzz_axis": "at 48° to its shortest bond (to K)", "isotope": "79Br", "quadrupole_coupling_size_MHz": 41.7, "highest_NQR_line_MHz": 22.3}, "Br2": {"Vzz_1e21_V_per_m2": -2.52, "asymmetry": 0.52, "Vzz_axis": "at 38° to its shortest bond (to K)", "isotope": "79Br", "quadrupole_coupling_size_MHz": 18.8, "highest_NQR_line_MHz": 9.81}}}, "structure": {"cell": {"a": 15.347, "b": 8.646, "c": 8.018, "beta": 92.75}, "sites": [["K", "8f", 0.0564, 0.2239, 0.0159], ["K", "8f", 0.2223, 0.427, 0.2812], ["O", "8f", 0.2223, 0.2955, 0.9563], ["Br", "4e", 0, 0.5151, 0.25], ["Br", "8f", 0.1322, 0.1122, 0.4053]], "relaxed_in": "r²SCAN+rVV10", "starting_structure": "a calculated one from the Alexandria database"}, "ground_state": {"method": "r²SCAN+rVV10", "program": "dft", "energy_above_hull_meV_per_atom": 53, "magnetic_order": "ferromagnetic", "kind_of_order_is_decided_in_this_method": false}, "notes_on_the_results": {"notes": ["By Löwdin's projections, Br1's p orbital along the axis of Vzz holds 1.94 electrons, and the two across it 1.92 each on average; Br2's p orbital along the axis of Vzz holds 1.93 electrons, and the two across it 1.93 each on average. These counts move charge from anions to cations, so they compare only between sites with like neighbours, and to about 0.03 electron. In our tests an imbalance of under 0.2 electron followed the gradient poorly.", "Where the asymmetry is near 1, Vzz's sign and axis say little.", "The remaining notes are on the crystal's structure and ground state.", "The magnetic order is undecided, since the lowest states are too close to rank with confidence."]}, "run_times": {"this_property": ["r²SCAN+rVV10 single point with electric field gradients (18 atoms, 84 k-points, spin-polarised): 50 s on 16 vCPUs (Intel Xeon).", "r²SCAN+rVV10 single point (18 atoms, 84 k-points, spin-polarised): 79 s on 16 vCPUs (Intel Xeon).", "Together these used 34 vCPU-minutes."]}}